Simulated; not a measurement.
{"formula": "BiCuP2Se6", "space_group": "P-31c", "property": "orbital make-up of the electronic states", "method": {"name": "r²SCAN+rVV10, with Löwdin's projections of the states", "program": "our DFT code", "known_error": "In our tests on 61 crystals, our DFT code and VASP agreed within 0.05 eV on a centre and 1 point on a share nine times in ten, but another choice of orbitals often changes a share by 10 to 60% of itself, and typically moves a centre by 0.1 eV, or by 0.3 for an early metal's d and 0.7 for a metal's p."}, "notes": ["Our DFT code projects the states on free atoms' orbitals, made orthogonal by Löwdin's method, and our own script averages over energy, so counts and shares are approximate.", "A shell's centre is the mean energy of the middle 80% of its filled states, over all its element's atoms, and its marks are the means around their 10% and 90% points. Its count includes its share of the bonds, so a formally empty shell has one too.", "The shares of the highest filled and the lowest empty state are means over any states that are degenerate with them. Those within 0.3 eV can differ, since a flatter band nearby can outweigh that state.", "The rest of the states lies in shells that aren't named, such as most elements' outer s, or in no orbital, as between the atoms. Most metals' empty p shells aren't projected on, so their neighbours' counts and shares take in part of that weight.", "These states are calculated without spin–orbit coupling, which would split Bi 6p and Se 4p, and could mix or swap the make-up of the band edges.", "The remaining notes are on the crystal's structure and ground state.", "The ground state's band edges weren't searched for again with spin–orbit coupling, so its gap with that may be too wide. The ground state's two gaps alone don't show whether spin–orbit coupling has inverted the bands.", "r²SCAN+rVV10 puts Cu's and Ag's filled d levels too high, so such a compound's gap is typically 0.6 to 1.1 eV too narrow, and can close.", "With spin–orbit coupling a gap in r²SCAN+rVV10 is usually too narrow, unless the bands are inverted, so it needn't be nearer the real one than the gap without."], "caution": "The crystal's structure or ground state is in some doubt; see the notes after the results.", "values": {"filled_shells": {"Bi 6s": {"electrons_per_atom": 2.0, "centre_eV": -10.93, "lower_mark_eV": -13.8, "upper_mark_eV": -4.2}, "Bi 6p": {"electrons_per_atom": 2.3, "centre_eV": null, "lower_mark_eV": null, "upper_mark_eV": -2.5}, "Cu 3d": {"electrons_per_atom": 9.8, "centre_eV": -1.41, "lower_mark_eV": -2.8, "upper_mark_eV": -0.3}, "P 3p": {"electrons_per_atom": 3.1, "centre_eV": null, "lower_mark_eV": null, "upper_mark_eV": -3.0}, "Se 4p": {"electrons_per_atom": 4.4, "centre_eV": -3.34, "lower_mark_eV": -6.9, "upper_mark_eV": -1.1}}, "shares_within_0.3_eV_of_the_valence_band_top_percent": {"Se 4p": 47, "Cu 3d": 46, "P 3p": 2, "Bi 6p": 1, "the rest": 4}, "shares_within_0.3_eV_of_the_conduction_band_bottom_percent": {"Se 4p": 44, "Bi 6p": 26, "P 3p": 3, "Cu 3d": 1, "the rest": 26}, "shares_of_the_highest_filled_state_percent": {"Se 4p": 50, "Cu 3d": 44, "P 3p": 1, "Bi 6p": 1, "the rest": 3}, "shares_of_the_lowest_empty_state_percent": {"Se 4p": 35, "Bi 6p": 31, "P 3p": 1, "the rest": 33}}, "structure": {"cell": {"a": 6.539, "c": 13.308}, "sites": [["Bi", "2c", "1/3", "2/3", 0.25], ["Cu", "2a", 0, 0, 0.25], ["P", "4f", "1/3", "2/3", 0.6649], ["Se", "12i", 0.0299, 0.3261, 0.6203]], "relaxed_in": "r²SCAN+rVV10", "starting_structure": "a calculated one from the Materials Project"}, "ground_state": {"method": "r²SCAN+rVV10", "program": "our DFT code", "energy_above_hull_meV_per_atom": 18, "magnetic_order": "none"}, "notes_on_the_results": {"notes": ["Part of Bi 6p lies far down, among the s bands, which pull its lower mark down to −11.0 eV, and can pull its centre too, which comes out at −4.47 eV, so neither is given as a value.", "Part of P 3p lies far down, among the s bands, which pull its lower mark down to −14.0 eV, and can pull its centre too, which comes out at −7.14 eV, so neither is given as a value.", "Energies are from the valence-band top, and states are counted down to −12 eV, or −17 for Bi 6s, Bi 6p, P 3p and Se 4p. A shell may have gaps between its marks, so its centre is a mean and needn't be a level. Weight in a distant band can pull a mark far out, and the centre too.", "The remaining notes are on the crystal's structure and ground state.", "Another structure of this formula, a measured one (COD 4327329) in space group R-3, lies 12 meV per atom below the crystal."]}, "run_times": {"this_property": ["Our DFT code, r²SCAN+rVV10 single point with density of states (20 atoms, 75 k-points, 500-point k-mesh for the density of states): 38 s on 16 vCPUs (AMD EPYC)."]}}